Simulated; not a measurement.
{"formula": "CeGeO", "space_group": "I4/mmm", "property": "magnetic ground state among collinear orders", "method": {"name": "r²SCAN", "program": "dft", "known_error": "On compounds of Ce, Yb and the actinides in our tests, it told rightly whether a magnet has a net moment or is an antiferromagnet in 29 of 41, and gave moments to 30 of 43 that have no magnetic order. Its competing phases and elements may have used any of our builds. Put on one zero, their energies agreed within 0.13 meV per atom in nine of ten, but about one magnetic run in fifty ended in another state."}, "notes": ["The moments are spins alone, and a site's is that within a sphere whose radius is about 0.4 of its atom's shortest bond.", "r²SCAN leaves the 4f electron of trivalent Ce at the Fermi level, which can make an insulator a metal. A partly filled 4f shell has several states in r²SCAN, and a calculation can end in one that is up to 0.1 eV per atom above the lowest.", "Without a U, r²SCAN can turn an insulating oxide or halide with moments into a metal.", "The moment on Ce is the spin alone, without the orbital moment, which opposes the spin and is usually larger."], "caution": "Some of these results are doubtful; see the notes after them.", "values": {"magnetic_order": "antiferromagnetic", "kind_of_order_is_decided_in_this_method": true, "net_moment_μB_per_formula_unit": 0.0, "site_moments_μB": {"Ce": [0.55, -0.55]}, "list_of_orders": [{"order": "the ground state's order (spins opposed in half of the Ce–Ce pairs at 3.74 Å, all at 3.98 Å and none at 4.79 Å)", "energy_meV_per_magnetic_atom": -21}, {"order": "spins opposed in half of the Ce–Ce pairs at 3.74 Å, all at 3.98 Å and all at 4.79 Å (0.4 μB on Ce)", "energy_meV_per_magnetic_atom": -16.0}, {"order": "spins opposed in half of the Ce–Ce pairs at 3.74 Å, 3/4 at 3.98 Å and none at 4.79 Å (0.4 μB on Ce)", "energy_meV_per_magnetic_atom": -11.8}, {"order": "spins opposed in half of the Ce–Ce pairs at 3.74 Å, half at 3.98 Å and all at 4.79 Å (0.4 μB on Ce)", "energy_meV_per_magnetic_atom": -9.5}, {"order": "no moments", "energy_meV_per_magnetic_atom": 0}]}, "structure": {"cell": {"a": 3.991, "c": 14.722}, "sites": [["Ce", "4e", 0, 0, 0.1664], ["Ge", "4c", 0, 0.5, 0], ["O", "4d", 0, 0.5, 0.25]], "relaxed_in": "r²SCAN", "starting_structure": "a calculated one from the Alexandria database"}, "ground_state": {"method": "r²SCAN", "program": "dft", "energy_above_hull_meV_per_atom": 73}, "notes_on_the_results": {"notes": ["By their coarse meshes of k-points, the list's energies can be several meV off.", "The crystal lies 73 meV per atom above another structure of this formula, one built by analogy with a form of CeGeN, in space group Cmcm.", "Spins are opposed in half of the Ce–Ce pairs at 3.74 Å and in all at 3.99 Å. The spins form alternating (110) layers, 2.8 Å apart. Only some starts reach its moments, and DFT often gives such a metal moments that the real one lacks, so this one's may not be real.", "This is the lowest state found from 12 collinear starts. The list's distances and energies, per Ce, are from rougher runs with fewer k-points, on the structure relaxed from parallel spins. With the two compared states relaxed and with the full k-points, this state lies 31 meV per Ce below the state without moments. The list leaves out further states, from −8.2 up."]}}